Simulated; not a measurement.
{"material": "amorphous Hf₆₀La₃₀Si₁₀ oxide", "nominal_atomic_percent": {"Hf": 21.05, "La": 10.53, "O": 64.91, "Si": 3.51}, "how_its_cells_were_made": "The learned potential PET-MAD-S 1.6 cooled 6 melts of about 99 atoms (starting temperature 4100 to 4500 K) at 91 to 99 K/ps, with its pressure corrected to DFT's, to 45% of their starting temperature, and then to 300 K in a few ps. VASP, in r²SCAN+rVV10 without spin, then relaxed each glass's atoms and volume at 0 K. Springs kept the hot anions from pairing. So fast a quench leaves more disorder than a real glass has, and the composition may really crystallise or unmix.", "cell": "Number 2 of 6. One cell's values scatter about the glass's.", "atoms_in_the_cell": {"Hf": 21, "La": 10, "O": 63, "Si": 3}, "structure": {"method": "A learned potential's quench, last relaxed in r²SCAN+rVV10 by our DFT code.", "cubic_cell_side_angstrom": 10.988, "positions_angstrom": {"Hf": [[3.54, 3.15, 5.31], [9.8, 0.41, 1.83], [6.55, 7.47, 2.11], [9.41, 6.15, 6.4], [1.41, 5.64, 7.29], [9.08, 2.71, 4.32], [0.29, 2.74, 7.37], [1.57, 1.73, 10.51], [1.27, 7.83, 5.19], [2.48, 0.19, 7.91], [3.92, 7.89, 7.96], [6.55, 0.92, 3.49], [10.27, 8.03, 1.06], [9.49, 8.89, 3.85], [10.47, 5.64, 3.46], [1.27, 3.15, 2.3], [4.48, 8.66, 4.29], [5.38, 0.7, 6.34], [6.98, 8.68, 6.54], [5.04, 1.34, 9.52], [8.22, 0.27, 10.12]], "La": [[0.03, 8.97, 8.93], [10.49, 4.84, 10.28], [7.71, 6.81, 9.38], [1.51, 0.28, 4.39], [7.06, 3.35, 0.71], [2.87, 9.14, 1.05], [6.35, 4.93, 4.42], [3.33, 4.97, 10.63], [5.99, 4.3, 8.11], [9.23, 0.13, 6.38]], "O": [[3.3, 1.1, 6.12], [6.12, 7.32, 4.15], [6.45, 7.97, 0.08], [2.73, 6.92, 6.6], [9.22, 7.05, 4.62], [8.02, 4.68, 10.02], [4.48, 10.85, 8.11], [3.56, 6.27, 1.52], [10.37, 3.6, 2.89], [8.88, 1.62, 0.48], [5.02, 3.36, 10.26], [4.9, 8.72, 2.3], [3.1, 2.56, 1.4], [1.28, 10.96, 9.63], [2.0, 2.57, 4.07], [10.2, 1.05, 3.84], [1.54, 5.14, 2.79], [9.35, 9.94, 0.26], [0.53, 5.74, 5.25], [9.39, 10.81, 8.64], [10.46, 4.77, 7.64], [1.28, 3.77, 0.3], [8.46, 8.07, 2.22], [4.83, 4.46, 6.14], [9.75, 7.32, 10.16], [1.97, 3.72, 6.75], [10.92, 9.45, 5.25], [7.0, 1.83, 9.7], [0.78, 0.83, 6.88], [0.17, 7.34, 7.04], [0.12, 2.54, 9.31], [8.1, 9.44, 5.1], [0.67, 1.34, 1.4], [8.07, 10.86, 2.75], [0.29, 7.58, 3.32], [8.96, 4.68, 4.79], [6.93, 10.52, 7.14], [2.28, 9.16, 7.91], [6.24, 10.48, 10.27], [7.47, 2.83, 3.08], [3.92, 4.6, 3.69], [2.95, 1.94, 9.02], [4.97, 8.34, 6.3], [10.77, 9.73, 2.37], [5.45, 2.17, 7.64], [3.7, 0.49, 0.08], [7.57, 1.4, 5.21], [6.6, 5.53, 2.01], [3.19, 0.11, 2.58], [4.08, 8.72, 10.06], [1.53, 5.74, 9.25], [2.99, 7.12, 3.91], [4.46, 6.1, 8.8], [8.63, 7.92, 7.44], [5.15, 2.13, 4.69], [2.65, 9.33, 4.92], [5.5, 1.41, 1.78], [7.48, 5.7, 6.91], [10.18, 6.01, 1.45], [1.01, 8.34, 0.13], [5.49, 10.45, 4.58], [6.06, 8.39, 8.56], [9.71, 2.48, 6.26]], "Si": [[3.9, 1.16, 1.57], [3.05, 5.78, 2.98], [5.67, 8.98, 10.05]]}}, "density": {"method": "The volume that VASP's r²SCAN+rVV10 gave after the learned potential's quench.", "known_error": "It was 4% from the measured density (root mean square) in 45 oxide glasses and dense films.", "g_per_cm3": 7.8}, "thermal_conductivity": {"method": "Calculated by the harmonic theory of Allen and Feldman, in r²SCAN+rVV10 without spin, by our plane-wave PAW DFT code. That relaxed the cell's atoms again at its volume, to 0.003 eV/Å, and found its force constants by perturbation theory, at 500 eV and Γ. They were interpolated to 4×4×4 wavevectors, with the long-ranged forces of the Born charges. A mode's diffusivity sums its couplings to the others by the heat flux, and we gave that sum's delta function a Gaussian's standard deviation of 1.1 meV, which is four spacings of the lower half of the modes. The modes have Bose–Einstein statistics, and the structure is frozen at every temperature. Anharmonicity, the long free paths of sound waves, any electrons' heat and a film's interfaces are left out.", "known_error": "It usually reads low, and it failed its check on films. For about 55 bulk oxide glasses at room temperature, it gave a median 0.8 of the measured value, and 0.65 to 1.1 for eight in ten. About a quarter of those were measured as diffusivities, which we multiplied by our own heat capacities. For 19 oxide and nitride films the median was 0.8 too, but that range was 0.5 to 1.6, and it predicted the changes between one laboratory's films no better than assuming none. In–Zn and In–Ga–Zn oxides read 0.45 to 0.75, and no oxide of Hf or Zr could be checked. Other temperatures are nearly unchecked, and the cold values can be much lower still, as Si₃N₄'s was at 100 K.", "cautions": ["Some of these results are doubtful; see the notes after them."], "at_300_k_w_per_m_k": 0.751, "along_x_y_and_z_at_300_k_w_per_m_k": [0.714, 0.772, 0.767], "by_temperature_w_per_m_k": {"100 K": 0.392, "150 K": 0.527, "200 K": 0.628, "250 K": 0.7, "300 K": 0.751, "400 K": 0.814, "500 K": 0.848, "600 K": 0.869}, "notes_on_the_results": {"cautions": ["In this cell, some interpolated modes away from Γ are imaginary, and are left out."]}}, "dielectric_response": {"method": "Perturbation theory in r²SCAN+rVV10 by our DFT code, on a shifted 2×2×2 mesh, with the ions' part from the harmonic modes at Γ. One soft mode can dominate that part in a cell.", "known_error": "These weren't themselves checked against measurements. In 356 oxide cells both constants were a median 2% above those of a method in VASP, whose static constant erred by about 25% against measured oxides. That one was 1.6 to 1.8 times too high for five of nine films with much La or Zr, and only 0.4 to 0.6 of the four highest measured constants, those of Nb₂O₅, SrTa₂O₆, LaLuO₃ and a bismuth borate.", "electronic_dielectric_constant": 4.1, "static_dielectric_constant": 19.0, "mean_born_charges_e": {"Hf": 4.85, "La": 4.22, "O": -2.45, "Si": 3.42}}, "run_times": ["r²SCAN+rVV10 relaxation, perturbation theory with a field and Allen–Feldman sums in our DFT code (97 atoms): 810 s on 16 vCPUs (AMD EPYC)."]}